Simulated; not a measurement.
{"formula": "C28H16Cu2F8N2O10", "space_group": "P-1", "property": "band gap", "method": {"name": "HSE06, without phonons or spin–orbit coupling", "program": "dft", "known_error": "In our tests on nine magnetic oxides of copper, HSE06's gap was always wider than the measured one, by 1.4 eV on average."}, "notes": ["The least direct gap is taken within one spin.", "Excitations within a partly filled d shell can absorb light far below this gap.", "Coordinates of k are in the reciprocal axes of the conventional cell.", "The remaining notes are on the crystal's structure and ground state.", "r²SCAN binds monovalent Cu in oxides too weakly against divalent Cu and the metal, by about 0.1 eV for each Cu atom in our test against measurement. So it makes Cu₂O unstable against CuO and Cu, though the real one is stable.", "r²SCAN+rVV10 can choose the wrong magnetic order, or give one to a crystal that really has none."], "caution": "The crystal's structure or ground state is in some doubt; see the notes after the results.", "values": {"band_gap_eV": 4.11, "gap_type": "between opposite spins", "valence_top_at": "Γ", "conduction_bottom_at": "zone-boundary point k = (0.5, −0.5, 0)", "least_direct_gap_eV": 4.24, "least_direct_gap_at": "zone-boundary point k = (−0.5, 0.5, 0.5)", "sizes_of_the_largest_moments_within_atomic_spheres_μB": {"Cu": 0.75}}, "structure": {"cell": {"a": 7.213, "b": 8.361, "c": 11.758, "alpha": 100.68, "beta": 99.96, "gamma": 105.11}, "sites": [["N", "2i", 0.1335, 0.2524, 0.3117], ["H", "2i", 0.051, 0.9739, 0.8019], ["H", "2i", 0.0825, 0.8539, 0.9795], ["H", "2i", 0.047, 0.8376, 0.322], ["H", "2i", 0.0979, 0.3842, 0.9316], ["H", "2i", 0.2229, 0.5869, 0.0275], ["H", "2i", 0.2844, 0.903, 0.3575], ["H", "2i", 0.3036, 0.6261, 0.2428], ["H", "2i", 0.3179, 0.4879, 0.4109], ["Cu", "2i", 0.1612, 0.1419, 0.4468], ["C", "2i", 0.0068, 0.2268, 0.1056], ["C", "2i", 0.023, 0.159, 0.2041], ["C", "2i", 0.0955, 0.4742, 0.0113], ["C", "2i", 0.1085, 0.3974, 0.1162], ["C", "2i", 0.2195, 0.4157, 0.6591], ["C", "2i", 0.2199, 0.4932, 0.2284], ["C", "2i", 0.2301, 0.4172, 0.3232], ["C", "2i", 0.2949, 0.7261, 0.6467], ["C", "2i", 0.3156, 0.605, 0.7108], ["C", "2i", 0.3574, 0.0264, 0.6178], ["C", "2i", 0.3853, 0.9013, 0.6908], ["C", "2i", 0.4317, 0.6669, 0.8264], ["C", "2i", 0.4717, 0.1605, 0.1266], ["C", "2i", 0.4939, 0.0456, 0.195], ["O", "2i", 0.1348, 0.3316, 0.7218], ["O", "2i", 0.1652, 0.9383, 0.3327], ["O", "2i", 0.1791, 0.0113, 0.5695], ["O", "2i", 0.2387, 0.3643, 0.5546], ["O", "2i", 0.5033, 0.1342, 0.6061], ["F", "2i", 0.1806, 0.6725, 0.5365], ["F", "2i", 0.3573, 0.1056, 0.0162], ["F", "2i", 0.3998, 0.8804, 0.1467], ["F", "2i", 0.4597, 0.5612, 0.8947]], "relaxed_in": "r²SCAN+rVV10", "starting_structure": "a measured one from the Crystallography Open Database"}, "ground_state": {"method": "r²SCAN+rVV10", "program": "dft", "energy_above_hull_meV_per_atom": 275, "band_gap_eV": 1.8, "magnetic_order": "ferromagnetic", "kind_of_order_is_decided_in_this_method": false}, "notes_on_the_results": {"notes": ["The valence top is in the majority spin, and the conduction bottom in the other.", "The remaining notes are on the crystal's structure and ground state.", "Its volume ends 5% smaller than in the measured structure from which it began. The calculation leaves out thermal and zero-point expansion.", "The magnetic order is undecided, since the lowest states are too close to rank with confidence.", "The gap depends on the order: in r²SCAN+rVV10 and on the same k-points, another state, with opposed spins and no net moment, has a gap that is 0.05 eV wider."]}, "run_times": {"this_property": ["HSE06 single point with band energies (66 atoms, 18 k-points, bands at 7 k-points, spin-polarised): 92 s on 32 vCPUs (AMD EPYC)."]}}